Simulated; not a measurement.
{"reaction": "[LiF]2 → 2 LiF", "what": "Splitting the dimer of lithium fluoride, in the gas", "about": "Each species is calculated as one uncharged molecule in vacuum, in its lowest form found, whatever its form in a real solid, liquid or vapour. Molecules are chosen to fill series, and some have never been made.", "series": ["Splitting the dimer of MF, in the gas", "Splitting the dimer of LiZ, in the gas"], "method": {"program": "The DFT code, in Gaussian basis sets, with all electrons and scalar relativity (X2C).", "structures": "Shapes, conformers and spins were searched with the learned potential OrbMol-v2. The lowest few of each spin were then relaxed in PBE0-D3(BJ), which also gave the harmonic vibrations. That used x2c-TZVPPall on C and H, and the energies' basis on other atoms.", "energies": "Single points on those structures, each with a search for lower electronic states, in x2c-TZVPPall (quadruple zeta from K on) with added diffuse functions, and with no counterpoise correction. Open shells are unrestricted, and so is a singlet where that lowers it. Each species has the spin that is lowest in ωB97M-V, which is the main method. ωB97M(2) is a double hybrid.", "CCSD(T)": "On restricted Hartree–Fock orbitals, in x2c-TZVPPall, plus MP2's change on going to x2c-QZVPPall with added diffuse functions. Hf to Hg instead have cc-pwCVTZ-PP and cc-pwCVQZ-PP, with core potentials. The valence is correlated, with any shells just under it, and the rest is frozen. It isn't extrapolated to a complete basis.", "thermal_terms": "An ideal gas at 1 bar, of rigid rotors with PBE0-D3(BJ)'s unscaled harmonic vibrations. The entropy of modes under about 100 cm⁻¹ is damped by Grimme's formula. Only one conformer counts, so entropies and free energies of floppy molecules are rough. All the methods share these terms, and the spin–orbit shift.", "charges_and_bond_orders": "Intrinsic charges and spin populations come from the DFT code's own form of intrinsic atomic orbitals, and bond orders are Wiberg–Mayer indices in similar orbitals.", "spin_orbit_coupling": "Only degenerate radicals' first-order lowering is counted, from their PBE0 orbitals, or for a free atom from the DFT code's built-in PBE atom."}, "check_against_measurements": "On 20 measured enthalpies of splitting dimers (halides of Li, Na, K, Al, Ga, In, Sn and Fe, and Al2Me6), ωB97M-V is off by a mean of 5 kJ/mol (3.1%), and passes the marks that were set beforehand. Its changes between like molecules are 14% off, and 28 of the 28 clear ones have the right sign. The other methods' mean errors are PBE0-D3(BJ) 3.7%, r²SCAN-D4 3.7%, ωB97M(2) 2.9%, CCSD(T) 1.5% on 12. CCSD(T)'s leaves out 2 cases with a free Cu atom or opposed spins, withheld by a rule made after this check showed that such values can be far off.", "check_of_the_search": "Of 139 random reactions that were searched again, with 2.5 times the effort and other random starts, 0 of 263 species and 2 of 32 saddles came out over 4 kJ/mol lower. The largest fall in a barrier was 41 kJ/mol (13%). The reaction enthalpies moved by a mean of 0.1 kJ/mol (0.04%). That leaves out 1 whose repeat hadn't ended.", "products_less_reactants": {"enthalpy_at_298_K_kJ_per_mol": {"ωB97M-V": 250.4, "PBE0-D3(BJ)": 252.4, "r²SCAN-D4": 254.1, "ωB97M(2)": 250.6, "CCSD(T)": 253.5}, "agreement": "The 5 values agree on its sign. They span 4 kJ/mol, or 1% of ωB97M-V's.", "its_parts_kJ_per_mol": {"ωB97M-V electronic energy": 254.2, "spin–orbit shift": 0.0, "PBE0-D3(BJ) zero-point energy": -7.9, "heating to 298 K": 4.1}, "PBE0-D3(BJ)_entropy_at_298_K_J_per_mol_K": 140, "ωB97M-V_Gibbs_energy_at_1_bar_kJ_per_mol": {"298 K": 209, "500 K": 181, "700 K": 153}, "D3(BJ)_dispersion's_part_of_PBE0's_value_kJ_per_mol": 2.7}, "ceilings_on_the_rate": {"method": "A rough ceiling, as no path was searched: the equilibrium constant, times the rate at which the two products would rejoin if every collision of hard spheres 5 Å across did so, and at most kT/h. A barrier to rejoining, a change of spin or the need to line up makes the real rate lower, perhaps by powers of ten. It's the forward rate alone, in the high-pressure limit, so a small molecule at a reactor's pressure can be far slower, and a surface far faster. The rates aren't checked against measurements, and an error of 10 kJ/mol changes one 8-fold at 300 °C. The methods share their entropies, whose error can be tenfold too, and isn't in the spread.", "200 °C": {"log10_of_the_rate_per_s": {"ωB97M-V": -10.6, "PBE0-D3(BJ)": -10.9, "r²SCAN-D4": -11.0, "ωB97M(2)": -10.6, "CCSD(T)": -11.0}, "spread_across_methods_in_powers_of_ten": 0.4, "in_ωB97M-V": {"set_by": "the products' parting", "ΔH_kJ_per_mol": 250, "log10_of_the_prefactor_of_exp(−ΔH/RT)_per_s": 16.9}}, "300 °C": {"log10_of_the_rate_per_s": {"ωB97M-V": -5.9, "PBE0-D3(BJ)": -6.1, "r²SCAN-D4": -6.2, "ωB97M(2)": -5.9, "CCSD(T)": -6.2}, "spread_across_methods_in_powers_of_ten": 0.3, "in_ωB97M-V": {"set_by": "the products' parting", "ΔH_kJ_per_mol": 249, "log10_of_the_prefactor_of_exp(−ΔH/RT)_per_s": 16.8}}, "400 °C": {"log10_of_the_rate_per_s": {"ωB97M-V": -2.5, "PBE0-D3(BJ)": -2.7, "r²SCAN-D4": -2.8, "ωB97M(2)": -2.6, "CCSD(T)": -2.8}, "spread_across_methods_in_powers_of_ten": 0.3, "in_ωB97M-V": {"set_by": "the products' parting", "ΔH_kJ_per_mol": 248, "log10_of_the_prefactor_of_exp(−ΔH/RT)_per_s": 16.7}}}, "species": [{"species": "[LiF]2", "name": "lithium fluoride dimer", "formula": "F2Li2", "spin": "singlet", "starts_relaxed": {"by the learned potential": 40, "by DFT, until clearly higher": 3}, "in_PBE0-D3(BJ)": {"bonds_to_the_centre": [{"ligand": "F", "count": 2, "binds": "bridging", "distances_Å": {"Li–F": [1.725, 1.726]}, "sum_of_those_bonds'_orders": 0.22, "ligand's_intrinsic_charge_e": -0.91}], "angles_degrees": {"F–Li–F": [100]}, "distance_between_the_centres_Å": 2.214, "bond_order_between_the_centres": 0.0, "centre's_charge_e": {"intrinsic": 0.91, "Bader": 0.92}, "dipole_moment_D": 0.0, "highest_filled_level_eV": -8.91, "orbital_gap_eV": 8.46, "zero_point_energy_kJ_per_mol": 18.8, "entropy_at_298_K_J_per_mol_K": 261, "strongest_harmonic_infrared_bands_[cm⁻¹,km/mol]": [[289, 197], [562, 1], [574, 273], [674, 298]], "atoms_Å": "Li 0.000 0.000 0.000; F 1.256 -0.211 -1.164; Li 1.091 -1.832 -0.595; F -0.165 -1.621 0.568"}}, {"species": "LiF", "name": "lithium fluoride", "formula": "FLi", "spin": "singlet", "starts_relaxed": {"by the learned potential": 8, "by DFT, until clearly higher": 1}, "in_PBE0-D3(BJ)": {"bonds_to_the_centre": [{"ligand": "F", "count": 1, "distances_Å": {"Li–F": 1.568}, "bond_order": 0.18, "relaxed_force_constant_N_per_m": 246, "ligand's_intrinsic_charge_e": -0.95}], "centre's_charge_e": {"intrinsic": 0.95, "Bader": 0.92}, "dipole_moment_D": 6.25, "highest_filled_level_eV": -7.91, "orbital_gap_eV": 6.85, "zero_point_energy_kJ_per_mol": 5.4, "entropy_at_298_K_J_per_mol_K": 200, "strongest_harmonic_infrared_bands_[cm⁻¹,km/mol]": [[907, 153]], "atoms_Å": "Li 0.000 0.000 0.000; F -0.997 -1.197 -0.176"}}], "notes_on_the_results": {"remarks": ["The dimer is bridged by 2 F."]}, "run_times": ["search over shapes, conformers and spins, with the learned potential OrbMol-v2, 2 runs (2 to 4 atoms): 12 to 26 s each on 4 vCPUs (AMD EPYC).", "PBE0-D3(BJ) relaxations and vibrations, in the DFT code, 2 runs (2 to 4 atoms): 5 to 49 s each on 4 vCPUs (AMD EPYC).", "single points in four functionals, with PBE0's charges and bond orders, in the DFT code, 2 runs (2 to 4 atoms): 8 to 19 s each on 4 vCPUs (AMD EPYC).", "CCSD(T) in a triple-zeta basis, and MP2 in a quadruple-zeta one, in the DFT code, 2 runs (2 to 4 atoms): 3 to 9 s each on 4 vCPUs (AMD EPYC)."]}